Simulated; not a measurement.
{"formula": "AcWN3", "space_group": "R3c", "property": "spin–orbit splittings at the band edges", "method": {"name": "r²SCAN with spin–orbit coupling", "program": "dft", "known_error": "In our tests on 11 semiconductors with no atom heavier than tellurium, r²SCAN's split-off energies were typically 5% under the measured ones (in Carrier and Wei, arXiv:cond-mat/0403409), while its gaps are usually too narrow, and its spin splittings have had only one test against measurement (Sakano et al., arXiv:1205.3005)."}, "notes": ["The bands, and so the gap, were made self-consistent with spin–orbit coupling, with no atom moved.", "Coordinates of k are in the reciprocal axes of the conventional cell.", "The remaining notes are on the crystal's structure and ground state.", "The gap in r²SCAN is typically 20 to 30% too narrow, by our tests.", "With spin–orbit coupling a gap in r²SCAN is usually too narrow, so it needn't be nearer the real one than the gap without."], "caution": "The crystal's structure or ground state is in some doubt; see the notes after the results.", "structure": {"cell": {"a": 5.755, "c": 14.215}, "sites": [["Ac", "6a", 0, 0, 0], ["W", "6a", 0, 0, 0.2453], ["N", "18b", -0.0008, 0.4827, 0.0171]], "relaxed_in": "r²SCAN", "starting_structure": "a guess, made by putting other elements into another crystal's structure, and relaxing or resizing it with learned potentials"}, "values": {"r²SCAN_gap_without_the_coupling_eV": 1.31, "r²SCAN_gap_with_the_coupling_eV": 1.18, "valence_top_at": "Γ", "conduction_bottom_at": "near k = (0.26, 0, 0.15)", "valence_spin_splitting_meV": 0, "valence_spin_splitting_coefficient_α_eV_Å": "under 0.05", "conduction_spin_splitting_meV": 310}, "ground_state": {"method": "r²SCAN", "program": "dft", "energy_above_hull_meV_per_atom": 0, "magnetic_order": "none"}, "notes_on_the_results": {"notes": ["Without the coupling, the valence edge at Γ has three levels within 156 meV. With it, the second pair of levels there lies 151 meV lower than the first, and the third 160 meV lower. The closest fit to one threefold level has a split-off energy of 13 meV. That doesn't count as a value, since unrelated levels can fit so small an energy by chance.", "Without the coupling, the conduction edge isn't a threefold level that lies clear of the other bands, so it gets no split-off energy.", "Spins at the valence edge: the band's two branches lie within 1 meV of each other. Near Γ they have no splitting that is linear in k, or one with a coefficient under 0.05 eV Å. The fit gives about 0.013, which is too small to be resolved here.", "Spins at the conduction edge: the band's two branches lie 307 meV apart. The edge is a valley away from the k-points at which time reversal makes them meet, so it has no linear coefficient. Of such points the band comes nearest to the edge at Γ, 261 meV higher, near which its branches part by 2αk, with α of 0.28 eV Å across [0 0 1] and next to nothing along it.", "The remaining notes are on the crystal's structure and ground state.", "Learned potentials relaxed some other structures of this formula and put them higher, and DFT didn't calculate them, so one may still be lower."]}, "run_times": {"this_property": ["r²SCAN+SOC single point with band energies (10 atoms, 4×4×4 k-mesh, with a search for the band edges over many further k-points): 58 s on 16 vCPUs (AMD EPYC)."]}}